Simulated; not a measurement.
{"formula": "Nb3ICl7", "space_group": "P3m1", "property": "one free layer's structure and bands, and the energy to peel it off the crystal", "method": {"name": "r²SCAN+rVV10", "program": "dft", "known_error": "Layers with moments or a Hubbard U are all but untested against measurement, and in our tests of r²SCAN+rVV10 on others its exfoliation energies lay within the wide scatter of measurements for three crystals and 35% under the one measurement for a fourth, the gaps of 11 monolayers were on average a fifth narrower than tunnelling spectra give on a substrate (which itself narrows them), and the ionisation energies of three dichalcogenides were within 0.15 eV of the usual values on a substrate, so that with the narrow gaps their affinities came out 0.4 to 0.6 eV too large, while wide-gap BN's ionisation energy was 1.5 eV too small."}, "notes": ["A layer's two faces differ, and the crystal's layers all point one way, so the free layer's energy includes that of the field across it, which the crystal lacks.", "The layer is polar, so its ionisation energies and affinities are for its lower face and then its upper one, by the heights in its structure.", "The layer's values leave out spin–orbit coupling, which can narrow a gap by several tenths of an eV, and move its edges, where they have I states.", "The free layer keeps the order of spins that it has within the crystal, though the crystal as a whole is antiferromagnetic, and no other was tried.", "The shortest contact between the crystal's layers is I–Cl.", "The layer was relaxed with about 14 Å of vacuum between its images, keeping its symmetry, and wasn't tested for distortions or unstable vibrations. Its cell is converged to about 0.3% by its stress, with any steps made between relaxations in fixed cells.", "The space group and the ground state are the bulk crystal's, as are the sizes of the errors in the later notes, though their warnings about the method hold for the layer too.", "The remaining notes are on the crystal's structure and ground state.", "r²SCAN+rVV10 can choose the wrong magnetic order, or give one to a crystal that really has none."], "caution": "Some of these results are doubtful; see the notes after them.", "values": {"exfoliation_energy_meV_per_Å2": 11.5, "exfoliation_energy_meV_per_atom": 42, "exfoliation_energy_from_a_better_stacking_meV_per_Å2": 11.9, "layer_band_gap_eV": 0.5, "layer_gap_is_direct": false, "layer_least_direct_gap_within_one_spin_eV": 0.87, "layer_valence_top_at": "Γ", "layer_conduction_bottom_at": "M", "layer_ionisation_energy_eV": [4.33, 4.94], "layer_electron_affinity_eV": [3.83, 4.44], "layer_step_in_vacuum_level_eV": 0.61, "layer_magnetic_order": "ferromagnetic", "layer_net_moment_μB_per_formula_unit": 1.0, "layer_thickness_between_outermost_nuclei_Å": 3.85, "layer_strain_when_freed_percent": 0.0, "layer_spacing_in_the_crystal_Å": 6.82, "shortest_contact_between_layers_Å": 3.59}, "structure": {"free_layer": {"layer_group_in_its_standard_setting": "p3m1", "cell": {"a": 6.828, "b": 6.828, "gamma": 120.0}, "columns": ["element", "x", "y", "height_Å", "moment_within_its_sphere_μB"], "atoms": [["Nb", 0.1384, 0.2767, 0.294, 0.18], ["Nb", 0.1384, 0.8616, 0.294, 0.18], ["Nb", 0.7233, 0.8616, 0.294, 0.18], ["I", 0.0, 0.0, -1.926, -0.01], ["Cl", 0.5015, 0.0029, -1.007, 0.01], ["Cl", 0.5015, 0.4985, -1.007, 0.01], ["Cl", 0.9971, 0.4985, -1.007, 0.01], ["Cl", 0.3333, 0.6667, 1.659, -0.01], ["Cl", 0.3279, 0.1639, 1.926, 0.03], ["Cl", 0.8361, 0.1639, 1.926, 0.03], ["Cl", 0.8361, 0.6721, 1.926, 0.03]], "relaxed_in": "r²SCAN+rVV10"}, "bulk_crystal": {"cell": {"a": 6.828, "c": 6.824}, "sites": [["Nb", "3d", 0.1386, 0.8614, 0], ["I", "1a", 0, 0, 0.3216], ["Cl", "1b", "1/3", "2/3", 0.798], ["Cl", "3d", 0.5012, 0.4988, 0.1919], ["Cl", "3d", 0.8342, 0.1658, 0.762]], "relaxed_in": "r²SCAN+rVV10", "starting_structure": "a calculated one from the Alexandria database"}}, "ground_state": {"method": "r²SCAN+rVV10", "program": "dft", "energy_above_hull_meV_per_atom": 15, "magnetic_order": "antiferromagnetic"}, "notes_on_the_results": {"notes": ["By an estimate from runs of rigid layers, the crystal would gain 0.4 meV/Å² by sliding its layers to another stacking.", "The edges of the layer's gap belong to opposite spins.", "Where the edges lie is less sure than the gap, since other valleys may come close.", "The layer's gap in HSE06 isn't given, since that is set up only for a layer with a gap of its own whose two faces' vacuum levels differ by under 0.5 eV.", "In the DFT code's r²SCAN+rVV10, with no dipole correction, the layer's gap is 0.50 eV with spin–orbit coupling and 0.50 eV without. Without the dipole correction, the field of the layer's images can move both these results, so neither can be set against the 0.50 eV that it has with that correction. The run with the coupling was started with the spins along the layer's normal.", "The gap with spin–orbit coupling isn't given as a value, since its run lacks a dipole correction.", "The remaining notes are on the crystal's structure and ground state.", "In r²SCAN+rVV10, a gap as narrow as this crystal's is often half the real one, or less."]}, "run_times": {"this_property": ["r²SCAN+rVV10 single point, 6 runs (22 atoms, 75 k-points, spin-polarised): 21 to 73 s each on 16 vCPUs (Intel Xeon), summing to 5.3 min.", "r²SCAN+rVV10 single point, 2 runs (11 atoms, 25 k-points, spin-polarised, cell with vacuum): 37 to 39 s each on 4 vCPUs (Intel Xeon).", "r²SCAN+rVV10 relaxation in a fixed cell, 2 runs (11 atoms, 25 k-points, spin-polarised, cell with vacuum): 8 s (6 steps) and 16 s (5 steps) on 16 vCPUs.", "r²SCAN+rVV10 single point with band energies, 5 runs (11 atoms, spin-polarised, cell with vacuum): from 14 s (25 k-points, bands at 21 k-points) to 28 s (25 k-points, bands at 50 k-points) on 16 vCPUs, summing to 1.8 min.", "r²SCAN+rVV10+SOC single point with band energies (11 atoms, 36 k-points, bands at 13 k-points, cell with vacuum): 18 s on 16 vCPUs (AMD EPYC).", "Together these used 2.2 vCPU-hours."]}}